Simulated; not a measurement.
{"conductor": "Al (fcc)", "boundary": "Σ5 (310)[001] symmetric tilt boundary", "disorientation_deg": 36.9, "guest": "Ti", "series": ["The resistance that guests add to the Σ5 (310)[001] symmetric tilt boundary of Al (fcc)", "The resistance that Ti adds to conductors' grain boundaries"], "method": "Landauer transmission at zero bias between two semi-infinite perfect crystals, from plane-wave PAW DFT in our DFT code, in r²SCAN, PBEsol and LAK (the meta-GGA of Lebeda, Aschebrock and Kümmel), all on one structure. The junction's potential comes from a slab of 80 atoms, with about 15 Å or more of each crystal, k-points that span 38 Å or more, a Gaussian smearing of 0.1 eV and no search for lower electronic states. Each crystal's potential comes from a bulk run of its own. The plane waves fade out smoothly around 360 eV in r²SCAN, 330 eV in PBEsol and 570 eV in LAK. The conductance per area, G, is averaged over the electrons' energies at 300 K, with the atoms at rest, and is summed over 866 inequivalent k-points in r²SCAN, which the program refined. With G₁ and G₂ the perfect crystals' ballistic conductances, the specific resistance is 1/G − (1/G₁ + 1/G₂)/2, a formula that takes the arriving electrons' directions to be randomised. 1 fΩ m² is 10⁻¹⁵ Ω m². Those sizes and methods are of the cell with 3.96 guests per nm². The clean boundary has the same cutoffs, in its own repeat.", "structure_found_by": "The clean boundary is flat, ordered and at 0 K. 11,416 trials on interatomic potentials, ranked by the learned potential PET-MAD, proposed its forms. r²SCAN relaxed the best in a periodic bicrystal, whose boundaries are about 14 Å apart, and this is the lowest that ended soundly, or the simplest that ties with it. It was then set between two perfect crystals at r²SCAN's lattice, which were held at the offset of that bicrystal's grains, and r²SCAN relaxed the 21 Å between them again, in a slab with about 7 Å or more of each. At 0.99 guests per nm², a learned potential proposed the guest's sites, r²SCAN relaxed 7 of them, and the lowest sound one was taken. Each denser cell starts from that site in a smaller repeat, with no new search, so it needn't be the lowest form at its coverage, and whether it would form wasn't calculated. Every cell was relaxed as a bicrystal with guests at one of its two boundaries, whose grains could part and slide, and then between perfect crystals as the clean one was. The guests are an ordered array, and not a random one. The dilute guest had no moment over 0.1 μB, so no cell has spin.", "tests": "On 15 ordered grain boundaries in 11 conductors, 25 Å of each crystal in the slab changed the resistance by at most 0.5%. Relaxing a region about 10 Å thicker around each of those boundaries changed its resistance by at most 2%. As a second code, SIESTA with TBtrans repeated 200 of our smaller ordered boundaries in PBEsol, on the same structures and by the same formula. Of those, 95 had a guest, and 183 were drawn at random. It gave no result on 2 more. Our DFT code's whole resistance differed from SIESTA's by a median 1.3%, and by at most 20%. In seven null tests, in which the guest was the host's own atom in a shaken supercell, the resistance came within 1.5% of the clean boundary's, and our margin for a real change is twice that. Without the refined run, what the guests add in the main method moved by a median 0.2% of the clean boundary's resistance, and by at most 3%, in 51 cells of 19 cases. A null test at copper's coherent twin was then 3.6% off, so without that run the margin is 7% at a boundary that reflects under a tenth.", "lab_check": "We found no usable measurement of what a known amount of an impurity adds to a boundary's resistance. On elemental metals' clean boundaries this method missed its lab check, as in earlier studies, since real polycrystals resisted up to several times as much.", "the_dilute_site": {"about": "In r²SCAN, PBEsol and RPBE, on r²SCAN's structures, scaled to each method's lattice, at a fixed length and at 0 K. A negative energy favours the boundary over the guest's lowest site in the bulk. In 20 tests, twice the area moved such an energy by about 0.04 eV on average (3 to 6% of the mean size), and by 0.2 eV at most. The lab check above isn't of these energies.", "sort": "in place of Al", "distance_from_the_boundary's_plane_A": 4.33}, "by_coverage": [{"guests_per_nm2": 0.99, "guests'_spacing_along_their_rows_and_between_those_A": [10.2, 9.9], "doubts": ["Some of these results are doubtful; see the notes after them."], "results": {"r²SCAN": {"specific_resistance_fOhm_m2": 0.472, "conductance_per_fOhm_m2": 0.8559, "perfect_crystal's_ballistic_conductance_per_fOhm_m2": 1.44, "percent_of_channels_reflected": 40.4, "program's_estimate_of_the_k_sum's_error_in_the_conductance_percent": 0.8}, "PBEsol": {"specific_resistance_fOhm_m2": 0.436, "conductance_per_fOhm_m2": 0.9121, "perfect_crystal's_ballistic_conductance_per_fOhm_m2": 1.52, "percent_of_channels_reflected": 39.8, "program's_estimate_of_the_k_sum's_error_in_the_conductance_percent": 0.9}, "LAK": {"specific_resistance_fOhm_m2": 0.479, "conductance_per_fOhm_m2": 0.8415, "perfect_crystal's_ballistic_conductance_per_fOhm_m2": 1.41, "percent_of_channels_reflected": 40.3, "program's_estimate_of_the_k_sum's_error_in_the_conductance_percent": 0.8}}, "clean_boundary's_specific_resistance_fOhm_m2": {"r²SCAN": 0.345, "PBEsol": 0.318, "LAK": 0.35}, "added_resistance_fOhm_m2": {"r²SCAN": 0.126, "PBEsol": 0.119, "LAK": 0.128}, "added_as_percent_of_the_clean": {"r²SCAN": 37, "PBEsol": 37, "LAK": 37}, "agreement": "All 3 methods with a value have it raise the resistance, by 37%.", "in_r²SCAN": {"guest's_neighbours_within_1.25_times_its_shortest_bonds_A": {"Al": [2.78, 2.79, 2.79, 2.8, 2.8, 2.8, 2.8, 2.8, 2.8, 2.8, 2.82, 2.82]}, "widening_over_the_clean_boundary_A": 0.01, "grains'_slide_from_the_start_A": 0.03, "largest_change_in_a_distance_under_3.5_A_from_the_start_A": 0.06, "guest's_Bader_charge_e": "left out, as the program doubted its basins"}, "notes_on_the_results": {"doubts": ["In r²SCAN and PBEsol and LAK this cell or the clean one lacks the second, refined self-consistent run, so their difference is less sure."]}}, {"guests_per_nm2": 3.96, "guests'_spacing_along_their_rows_and_between_those_A": [4.0, 6.3], "doubts": ["Some of these results are doubtful; see the notes after them."], "results": {"r²SCAN": {"specific_resistance_fOhm_m2": 0.836, "conductance_per_fOhm_m2": 0.6531, "perfect_crystal's_ballistic_conductance_per_fOhm_m2": 1.44, "percent_of_channels_reflected": 54.6, "program's_estimate_of_the_k_sum's_error_in_the_conductance_percent": 0.8}, "PBEsol": {"specific_resistance_fOhm_m2": 0.769, "conductance_per_fOhm_m2": 0.7003, "perfect_crystal's_ballistic_conductance_per_fOhm_m2": 1.52, "percent_of_channels_reflected": 53.9, "program's_estimate_of_the_k_sum's_error_in_the_conductance_percent": 0.7}, "LAK": {"specific_resistance_fOhm_m2": 0.853, "conductance_per_fOhm_m2": 0.6401, "perfect_crystal's_ballistic_conductance_per_fOhm_m2": 1.41, "percent_of_channels_reflected": 54.6, "program's_estimate_of_the_k_sum's_error_in_the_conductance_percent": 0.8}}, "clean_boundary's_specific_resistance_fOhm_m2": {"r²SCAN": 0.345, "PBEsol": 0.318, "LAK": 0.35}, "added_resistance_fOhm_m2": {"r²SCAN": 0.49, "PBEsol": 0.451, "LAK": 0.503}, "added_as_percent_of_the_clean": {"r²SCAN": 142, "PBEsol": 142, "LAK": 144}, "agreement": "All 3 methods with a value have it raise the resistance, by 142% to 144%.", "in_r²SCAN": {"guest's_neighbours_within_1.25_times_its_shortest_bonds_A": {"Al": [2.76, 2.79, 2.8, 2.81, 2.82, 2.82, 2.82, 2.82, 2.83, 2.83, 2.83, 2.83]}, "widening_over_the_clean_boundary_A": 0.09, "grains'_slide_from_the_start_A": 0.14, "largest_change_in_a_distance_under_3.5_A_from_the_start_A": 0.29, "guest's_Bader_charge_e": "left out, as the program doubted its basins"}, "notes_on_the_results": {"doubts": ["In r²SCAN and PBEsol and LAK this cell or the clean one lacks the second, refined self-consistent run, so their difference is less sure."]}}], "the_boundary": {"about": "In r²SCAN, for the clean boundary in the periodic bicrystal. A bond joins atoms within 3.41 Å. An atom is disturbed if its neighbours lie, as a root mean square, over a tenth of the shortest bond from their places in either grain.", "lattice_constants_A": [3.995, 3.995, 3.995], "energy_J_m2": 0.631, "excess_volume_A3_per_A2": 0.43, "repeat's_area_A2": 25.2, "the_boundary's_plane_is": "a mirror", "disturbed_atoms_per_nm2": 23.8, "net_bonds_missing_per_nm2": 11.9, "shortest_distances_A": {"bicrystal": {"Al–Al": 2.57}, "bulk": {"Al–Al": 2.82}}}, "structure_at_3.96_guests_per_nm2": {"guest's_place_among_the_atoms_between_counted_from_0": 9, "repeat_in_the_plane_A": [[3.9947, 0.0, 0.0], [0.0, 6.3161, 0.0]], "lower_crystal": {"fills_the_heights_below_A": 3.967, "vectors_A": [[-3.9947, 0.0, 0.0], [0.0, -6.3161, 0.0], [1.9973, -1.8948, 0.6316]], "atoms_A": [["Al", 3.001, 0.981, 6.809]]}, "atoms_between_A": [["Al", 3.001, 2.219, 4.267], ["Al", 1.003, 0.327, 4.926], ["Al", 3.001, 4.757, 5.558], ["Al", 1.003, 2.863, 6.139], ["Al", 3.001, 0.997, 6.82], ["Al", 1.004, 5.408, 7.471], ["Al", 3.001, 3.539, 8.064], ["Al", 1.004, 1.66, 8.68], ["Al", 3.001, 6.037, 9.362], ["Ti", 1.004, 4.138, 9.97], ["Al", 3.001, 2.223, 10.562], ["Al", 1.004, 0.228, 11.329], ["Al", 3.001, 4.71, 11.893], ["Al", 1.004, 2.839, 12.458], ["Al", 3.001, 0.876, 13.051], ["Al", 3.001, 3.461, 14.279], ["Al", 1.004, 5.551, 14.607], ["Al", 3.001, 1.072, 15.618], ["Al", 1.004, 2.997, 16.117], ["Al", 3.001, 4.876, 16.684], ["Al", 1.004, 0.437, 17.359], ["Al", 3.001, 2.372, 18.054], ["Al", 1.004, 4.253, 18.634], ["Al", 3.001, 6.145, 19.261], ["Al", 1.004, 1.734, 19.905], ["Al", 3.001, 3.635, 20.538], ["Al", 1.004, 5.533, 21.153], ["Al", 3.001, 1.112, 21.791], ["Al", 1.004, 3.011, 22.414], ["Al", 3.001, 4.907, 23.043], ["Al", 1.004, 0.492, 23.666], ["Al", 3.001, 2.387, 24.299]], "upper_crystal": {"fills_the_heights_above_A": 24.617, "vectors_A": [[3.9947, 0.0, 0.0], [0.0, 6.3161, 0.0], [-1.9973, 1.8948, 0.6316]], "atoms_A": [["Al", 3.001, 1.139, 21.775]]}}, "run_times": ["r²SCAN relaxation between two leads, in our DFT code (54 atoms): 7 s on one H200.", "r²SCAN relaxation of a bicrystal and its third vector, in our DFT code (176 atoms): 60 s on 32 vCPUs (AMD EPYC).", "r²SCAN relaxation of a bicrystal and its third vector, in our DFT code (176 atoms): 12 s on one H100.", "r²SCAN relaxation between two leads, in our DFT code, 2 runs (54 to 216 atoms): 40 to 115 s each on 32 vCPUs (AMD EPYC, Intel Xeon).", "r²SCAN transmission in our DFT code, 2 runs (80 to 320 atoms): 38 to 228 s each on one H100.", "PBEsol transmission in our DFT code, 2 runs (80 to 320 atoms): 36 to 199 s each on one H100.", "LAK transmission in our DFT code, 3 runs (80 to 320 atoms): 41 to 452 s each on one H100.", "r²SCAN transmission in our DFT code (80 atoms): 177 s on 32 vCPUs (AMD EPYC 9755).", "PBEsol transmission in our DFT code (80 atoms): 570 s on 32 vCPUs (Intel Xeon).", "r²SCAN relaxation of a bicrystal and its third vector, in our DFT code, 2 runs (44 atoms): 21 to 84 s each on 16 vCPUs (AMD EPYC, Intel Xeon)."]}